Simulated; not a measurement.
{"formula": "MgHfN2", "space_group": "I4_1/amd", "property": "point defect", "of": {"defect": "O on N's site"}, "method": {"name": "r²SCAN supercell at one k-point, searched from several starting structures in PBEsol, relaxed in VASP, given its energies by single points in our DFT code, corrected for its size, and set against HSE06's band edges", "program": "VASP 6.6.1 for the supercells' structures, with our DFT code for their energies, our DFT code for the band edges and the permittivity, and pydefect 0.10.1 for the correction", "known_error": "Twenty donors' levels were 0.15 eV from measured ones on average, but the seven deeper than 0.1 eV were 0.4 off and the worst 1.4; formation energies were 0.5 eV off for Schottky and Frenkel pairs, nearly all in halides, and a like calculation of neutral oxygen vacancies was 0.8 eV off. All those tests but the oxygen vacancies' had VASP's energies for the supercells, and not our DFT code's. The cells weren't relaxed again in our DFT code, which would usually change the energies only slightly."}, "notes": ["Charges from +1 to −1 were calculated, in a supercell of 80 atoms whose images lie 9.9 Å apart. There, at one mean-value k-point, away from Γ, VASP relaxed eight defect structures with PBEsol, and then, with r²SCAN, the best at each charge that the defect held. A relaxation stops, often at its first step in the second functional, once it is predicted to gain under 4 meV more in the first or 8 meV in the second, and that gain is counted. One that runs out of steps may have up to 50 meV left. The size correction (after Kumagai and Oba) uses a static permittivity of 38 to 46 by axis.", "Only the nearest neighbours are listed, so longer bonds may be left out.", "The remaining notes are on the crystal's structure and ground state.", "The gap in r²SCAN is typically 20 to 30% too narrow, by our tests."], "caution": "Some of these results are doubtful; see the notes after them.", "values": {"host_band_gap_eV": 1.78, "stable_charges": [1, 0], "further_charges_may_be_stable": true, "transition_levels": [{"charges": "+1/0", "above_valence_band_eV": 1.78, "below_conduction_band_eV": 0.0, "kind": "shallow donor"}], "formation_energy_with_fermi_level_at_valence_band_top_eV": {"+1": -1.38, "0": 0.4}, "formation_energy_with_fermi_level_in_mid_gap_eV": -0.49, "growth_for_these_energies": {"favours_the_defect": "most", "chemical_potentials_from_elements_at_0_K_eV": {"O": -4.46, "N": -1.29}, "in_equilibrium_with": ["solid MgO from the Materials Project", "solid MgHf₃N₄ from Alexandria"]}}, "structure": {"origin_choice": 2, "cell": {"a": 4.418, "c": 9.142}, "sites": [["Mg", "4a", 0, 0.75, 0.125], ["Hf", "4b", 0, 0.25, 0.375], ["N", "8e", 0, 0.25, 0.1353]], "relaxed_in": "r²SCAN", "starting_structure": "a calculated one from the Open Quantum Materials Database"}, "ground_state": {"method": "r²SCAN", "program": "our DFT code", "energy_above_hull_meV_per_atom": 0, "magnetic_order": "none"}, "notes_on_the_results": {"notes": ["Aligned by the mean electrostatic potential, HSE06's valence-band top lies 0.50 eV below r²SCAN's, and its conduction-band bottom 0.04 eV above r²SCAN's, whose gap is 1.25 eV with the supercell's settings. These values leave out spin–orbit coupling, which narrows the ground state's gap by 0.06 eV. Unless it is said below, a deep level stays put while those edges move, so its depth changes by that edge's shift.", "The formation energies and levels are from single points in our DFT code with r²SCAN, at the same k-point, on the structures that VASP relaxed: the perfect cell's and the defect's at a charge of +1. The elements' energies are our DFT code's too, as the chemical potentials are. The structures, the spins, the orbitals that decide which states count and the band masses are VASP's. So are r²SCAN's own gap and band edges above.", "The level (+1/0) is shallow: no deeper state of its electron was found by a search that began in PBEsol, and a hydrogen-like model with a calculated band mass of 0.28 free-electron masses binds it by under 0.01 eV.", "At a charge of +1, it has 3 Mg at 2.22 to 2.44 Å and 3 Hf at 2.26 to 2.30 Å, where N had 3 Hf at 2.20 Å and 3 Mg at 2.21 to 2.38 Å.", "At a charge of −1 the extra electrons spread widely from each of the search's usual starting structures that settled in PBEsol, whose conduction band lies too low. So four distorted starting structures were relaxed again at a k-point where that band lies 0.60 eV higher. None gave a settled structure with those electrons localised in the gap. A DX centre isn't ruled out.", "N₂ and O₂ are taken as no richer than at 1000 K and 1 bar, and all else is at 0 K. With the Fermi level less than 1.38 eV above the valence-band top its energy is below zero, so it would form until it had pushed the Fermi level back."]}, "run_times": {"this_property": ["Our DFT code, r²SCAN single point, 3 runs: from 7 s (8 atoms, 5×5×5 k-mesh) to 51 s (80 atoms, 1 k-point, charged cell) on 4 vCPUs, summing to 85 s.", "Our DFT code, HSE06 single point (8 atoms, 6×6×6 k-mesh): 21 s on 16 vCPUs (AMD EPYC).", "Our DFT code, r²SCAN single point with band energies (8 atoms, 245 k-points, bands at 4 k-points): 7 s on 4 vCPUs (AMD EPYC).", "Our DFT code, r²SCAN DFPT Γ-point phonons, permittivity and Born charges with their ground state (8 atoms, 245 k-points, further k-points of its own for the field's response): 14 s on 16 vCPUs (AMD EPYC).", "pydefect, finite-size charge corrections, 7 runs: 2 to 3 s each on 4 vCPUs (AMD EPYC), summing to 17 s.", "Its runs, timed or not, include those on the perfect crystal, and any on an element, but not those behind its hull of competing phases."]}}